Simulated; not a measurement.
{"formula": "Mn4GeC2As", "space_group": "P-6m2", "property": "Bader charges", "method": {"name": "r²SCAN, with Bader's analysis of the density", "program": "our DFT code", "known_error": "In our tests on over 100 crystals, our DFT code's and VASP's mean charges of an element differed by 0.01 e in the median, and by about 0.3 e at most, in perchlorates, where our DFT code's match a calculation with all the electrons."}, "notes": ["Sites are numbered by element in the order of the structure's list, and are given only where an element's atoms differ by 0.05 e or more.", "A Bader charge is not an oxidation state: in a salt it's usually smaller, and in an alloy it also counts how the atoms share the space.", "Our own script averages the atoms' charges, and gives any maximum of the density on a bond between two like atoms of a non-metal or metalloid to those atoms.", "Electrons between the atoms, as in an electride, count as an atom's unless the density has a maximum there.", "The remaining notes are on the crystal's structure and ground state.", "r²SCAN can give a metal moments that are too large, or that the real one lacks, and can choose the wrong order."], "values": {"mean_charges_e": {"Mn": 0.96, "Ge": -0.44, "C": -1.39, "As": -0.62}, "charges_of_unlike_sites_e": {"Mn1": 1.0, "Mn2": 0.92}, "mean_basin_volumes_Å3": {"Mn": 9.1, "Ge": 17.4, "C": 10.0, "As": 17.5}}, "structure": {"cell": {"a": 3.029, "c": 11.51}, "sites": [["Mn", "2g", 0, 0, 0.3417], ["Mn", "2h", "1/3", "2/3", 0.1653], ["Ge", "1a", 0, 0, 0], ["C", "2i", "2/3", "1/3", 0.2523], ["As", "1d", "1/3", "2/3", 0.5]], "relaxed_in": "r²SCAN", "starting_structure": "a calculated one from the Open Quantum Materials Database"}, "ground_state": {"method": "r²SCAN", "program": "our DFT code", "energy_above_hull_meV_per_atom": 173, "magnetic_order": "antiferromagnetic"}, "run_times": {"this_property": ["Our DFT code, r²SCAN single point with Bader charges (8 atoms, 1,280 k-points, spin-polarised): 66 s on 16 vCPUs (Intel Xeon)."]}}